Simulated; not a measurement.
{"formula": "La4BiTe3", "space_group": "Cmmm", "property": "optical response and colour of a metal", "method": {"name": "r²SCAN+rVV10", "program": "dft", "known_error": "In our tests on 21 metals, its reflectance near 633 nm missed the measured one by 4 percentage points in the median, but by 19 to 28 in copper, TiN and AuAl₂, and in an earlier test by 38 in VN."}, "notes": ["The spectrum is that of independent particles, without local fields or spin–orbit coupling. The free electrons' damping isn't calculated, but taken as 0.1 eV. The transitions between bands are smeared by 0.1 eV, and their lifetimes, which would smooth peaks and dips, are left out.", "A reflectance is a flat surface's at normal incidence, and the colour is that of its mirror reflection in daylight. They and ε are means over polarisations. The film is free-standing and has that mean ε, and the sunlight is AM1.5G. The sphere is far smaller than the wavelength, and a value for a range is a mean over photon energy.", "r²SCAN+rVV10 misplaces the f levels of La, so the transitions from or to them are unreliable.", "The lowest plasmon is taken as the first energy at which ε₁ rises through zero with an ε₂ under 2, or under 5 if that zero is sharp. The strongest peak of energy loss can lie far higher. Over 8 eV ε₁ often grazes zero, so the plasmon can be many eV wide, and another zero could have counted. Its energy hasn't been tested against measurement."], "structure": {"cell": {"a": 9.19, "b": 13.008, "c": 4.602}, "sites": [["La", "4g", 0.25, 0, 0], ["La", "4j", 0, 0.25, 0.5], ["Bi", "2c", 0.5, 0, 0.5], ["Te", "2d", 0, 0, 0.5], ["Te", "4e", 0.25, 0.25, 0]], "relaxed_in": "r²SCAN+rVV10", "starting_structure": "a calculated one from the Alexandria database"}, "values": {"unscreened_plasma_energy_of_free_electrons_eV": 4.06, "polarisation_of_plasmon_and_onset": "none, as they are those of the mean ε", "lowest_plasmon_eV": 10.42, "interband_onset_eV": null, "reflectance_percent": {"450 nm": 28, "550 nm": 23, "633 nm": 24, "650 nm": 23}, "permittivity_at_633_nm": {"ε1": 4.6, "ε2": 4.9}, "interband_ε2": {"0.5 eV": 6.0, "0.75 eV": 2.0, "1 eV": 1.4, "1.25 eV": 1.8, "1.5 eV": 2.1, "2 eV": 4.8, "3 eV": 6.1, "5 eV": 9.8}, "colour_CIELAB": {"L*": 56, "a*": 2, "b*": -6, "C*": 6}, "sunlight_absorbed_by_an_opaque_piece_percent": 59, "daylight_through_a_10_nm_film_percent": 61, "width_of_hyperbolic_range_eV": 0.0, "absorption_of_a_small_sphere_in_water_um2_per_um3": {"400 to 700 nm": 13, "700 to 1350 nm": 20}, "mean_interband_ε2_from_800_to_2500_nm": 2.1}, "ground_state": {"method": "r²SCAN+rVV10", "program": "dft", "energy_above_hull_meV_per_atom": 1, "magnetic_order": "none"}, "notes_on_the_results": {"notes": ["The free electrons' plasma energy is 4.06 eV (4.1 along a, 4.0 along b and 4.1 along c). The mean ε₁ first rises through zero at 1.46 eV, but with an ε₂ of 2.7 that is too damped to count as a plasmon. With such a loss a zero counts only if its width is under a fifth of its energy, and this one's width is 0.35 eV. The lowest zero that is sharp, or has little loss, is the plasmon at 10.42 eV.", "Up to 8 eV, the mean ε₂ of the transitions between bands has a local peak of 10 at 4.9 eV. It is already over 1 at 0.3 eV, the lowest energy that is looked at, so no onset is given. A clear window, in which it stays under 1 just above the plasmon, is looked for only where the plasmon lies under 5 eV.", "Between 0.5 and 5 eV, a small sphere of it in water absorbs with its most prominent peak at 1.25 eV, where its cross-section for each volume is 50 μm² per μm³ and ε is −3.4 + 2.6i for the polarisation that absorbs most. The sphere's plasmon needs ε₁ near −3.5 and a small ε₂.", "From 5.62 eV to 5.73 eV, ε₁ is negative for one polarisation and positive for another, and that is the widest of several such stretches. But to count as hyperbolic it has to be larger in size than ε₂ in both, and no such range is 0.05 eV wide. Within that stretch it comes nearest at 5.67 eV, where ε is 0.20 + 7.3i along a, 0.12 + 7.4i along b and −0.16 + 7.5i along c."]}, "run_times": {"this_property": ["r²SCAN+rVV10 single point with independent-particle optics (8 atoms, 240 k-points, 120-point k-mesh for the optics, 177 bands, k·p interpolation between the k-points): 2.2 min on 4 vCPUs (AMD EPYC)."]}}